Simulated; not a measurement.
{"formula": "Y5Ga2", "space_group": "C2/c", "property": "plasma frequency and Fermi velocity", "method": {"name": "r²SCAN", "program": "The DFT code and BoltzTraP2 26.3.1", "known_error": "In our tests on 28 metals, its plasma frequencies missed the measured ones by 13% in the median and were mostly too high, most of all in the magnets Fe and FeSn, at 1.7 and 2.6 times the measured."}, "notes": ["BoltzTraP2 interpolated the bands from 1214 irreducible k-points. The sums over the Fermi surface are at 300 K, without spin–orbit coupling. The plasma frequency is Drude's, unscreened. All electrons are taken to have one mean free path λ, which isn't calculated. Correlations that make electrons heavier are left out.", "These are the figures of the magnetic order that is given, and can change much with that order.", "The remaining notes are on the crystal's structure and ground state.", "r²SCAN can give a metal moments that are too large, or that the real one lacks, and can choose the wrong order."], "values": {"plasma_frequency_eV": 1.15, "rms_fermi_velocity_1e5_m_per_s": 1.87, "resistivity_times_mean_free_path_1e-16_ohm_m2": 73.7, "lowest_plasma_frequency_eV": 0.97, "highest_plasma_frequency_eV": 1.34, "resistivity_times_mean_free_path_along_best_axis_1e-16_ohm_m2": 54.6, "resistivity_times_mean_free_path_along_worst_axis_1e-16_ohm_m2": 98.5, "spin_polarisation_of_current_percent": 80}, "structure": {"cell": {"a": 16.196, "b": 6.315, "c": 7.867, "beta": 96.9}, "sites": [["Y", "4e", 0, 0.1067, 0.25], ["Y", "8f", 0.0926, 0.3773, 0.92], ["Y", "8f", 0.2218, 0.0687, 0.3255], ["Ga", "8f", 0.1058, 0.1926, 0.5792]], "relaxed_in": "r²SCAN", "starting_structure": "a calculated one from the Alexandria database"}, "ground_state": {"method": "r²SCAN", "program": "dft", "energy_above_hull_meV_per_atom": 24, "magnetic_order": "ferromagnetic"}, "notes_on_the_results": {"notes": ["The plasma frequency is 1.34 eV along b, 1.11 at 25° from the normal to the ab plane and 0.97 along [10−1], with a root mean square of 1.15.", "The resistivity times λ is 54.6 × 10⁻¹⁶ Ω m² along b, 81.8 at 27° from the normal to the ab plane and 98.5 at 2° from [10−1], with a harmonic mean of 73.7.", "The mean plasma frequency is 1.09 eV for the majority spin and 0.36 eV for the minority spin, which add in squares. In these sums the two spins have 0.36 and 0.05 states per eV and atom, with root-mean-square velocities of 1.91 and 1.62 × 10⁵ m/s. With one relaxation time, the current's spin polarisation is 80%, in favour of the majority spin."]}, "run_times": {"this_property": ["r²SCAN single point with band energies, 8 runs (14 atoms, 240 k-points, spin-polarised): from 53 s (bands at 57 k-points) to 2.1 min (bands at 320 k-points) on 16 vCPUs (AMD EPYC), summing to 11 min.", "BoltzTraP2, band interpolation and Boltzmann transport, 4 runs (14 atoms): from 5 s (15 bands, 384 irreducible k-points) to 14 s (16 bands, 1,214 irreducible k-points) on 4 vCPUs (AMD EPYC), summing to 31 s.", "Together these used 3.0 vCPU-hours."]}}